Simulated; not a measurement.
{"formula": "Mn6Ga2CN", "space_group": "Fm-3m", "property": "altermagnetism and spin splitting", "method": {"name": "r²SCAN", "program": "dft", "known_error": "Its classing of a given order agreed with a second analysis for all 137 antiferromagnets in our tests, so it is as sure as the calculated order and structure."}, "notes": ["The remaining notes are on the crystal's structure and ground state.", "r²SCAN can give a metal moments that are too large, or that the real one lacks, and can choose the wrong order."], "caution": "The crystal's structure or ground state is in some doubt; see the notes after the results.", "structure": {"cell": {"a": 7.911}, "sites": [["Mn", "24e", 0.2487, 0, 0], ["Ga", "8c", 0.25, 0.25, 0.25], ["C", "4a", 0, 0, 0], ["N", "4b", 0.5, 0.5, 0.5]], "relaxed_in": "r²SCAN", "starting_structure": "a calculated one from the Alexandria database"}, "values": {"is_altermagnet": false, "largest_spin_moment_within_a_sphere_μB": 2.95, "best_other_order_less_best_altermagnet_meV_per_magnetic_atom": -71}, "ground_state": {"method": "r²SCAN", "program": "dft", "energy_above_hull_meV_per_atom": 0, "magnetic_order": "antiferromagnetic"}, "notes_on_the_results": {"notes": ["In the calculated order, spins are parallel out to 2.78 Å, and opposed in 2/3 of the Mn–Mn pairs at 2.81 Å and in none at 3.93 Å. The real crystal's pattern can be another.", "It isn't an altermagnet, since a translation takes one spin's atoms to the other's, which makes the two spins' bands the same at every k-point. Of the orders that were searched, the best altermagnet lies 71 meV per Mn higher. That compares the best order of each sort on the structure and k-points of the search's rougher runs, and so leaves out what each gains by relaxing.", "The remaining notes are on the crystal's structure and ground state.", "In its magnetic order, a distortion strains the crystal by up to 0.8%, which is averaged out in the structure that is given."]}}